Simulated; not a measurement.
{"formula": "Pd8Zn2Bi", "space_group": "C2/m", "property": "orbital make-up of the electronic states", "method": {"name": "r²SCAN, with Löwdin's projections of the states", "program": "our DFT code", "known_error": "In our tests on 61 crystals, our DFT code and VASP agreed within 0.05 eV on a centre and 1 point on a share nine times in ten, but another choice of orbitals often changes a share by 10 to 60% of itself, and typically moves a centre by 0.1 eV, or by 0.3 for an early metal's d and 0.7 for a metal's p."}, "notes": ["Our DFT code projects the states on free atoms' orbitals, made orthogonal by Löwdin's method, and our own script averages over energy, so counts and shares are approximate.", "A shell's centre is the mean energy of the middle 80% of its filled states, over all its element's atoms, and its marks are the means around their 10% and 90% points. Its count includes its share of the bonds, so a formally empty shell has one too.", "In our tests against measurement (in arXiv:1505.05245 and arXiv:2007.11150), r²SCAN put the d states of Zn and Cd 1.6 to 3.2 eV too high.", "Energies are from the Fermi level, and states are counted down to −12 eV, or −17 for Zn 3d, Bi 6s and Bi 6p. A shell may have gaps between its marks, so its centre is a mean and needn't be a level. Weight in a distant band can pull a mark far out, and the centre too.", "Densities of states are of both spins, and are converged to about 5%, except beside narrow peaks and in dips. Those at the Fermi level are averaged over about 0.1 eV, so beside a steep edge they take in its tail.", "The rest of the states lies in shells that aren't named, such as most elements' outer s, or in no orbital, as between the atoms. Most metals' empty p shells aren't projected on, so their neighbours' counts and shares take in part of that weight.", "These states are calculated without spin–orbit coupling, which would split Bi 6p."], "structure": {"cell": {"a": 13.938, "b": 4.086, "c": 6.26, "beta": 107.18}, "sites": [["Pd", "4i", 0.1019, 0, 0.4726], ["Pd", "4i", 0.1817, 0, 0.9267], ["Pd", "4i", 0.3436, 0, 0.7749], ["Pd", "4i", 0.4566, 0, 0.2729], ["Zn", "4i", 0.2804, 0, 0.3463], ["Bi", "2a", 0, 0, 0]], "relaxed_in": "r²SCAN", "starting_structure": "a calculated one from the Alexandria database"}, "values": {"filled_shells": {"Pd 4d": {"electrons_per_atom": 9.4, "centre_eV": -2.64, "lower_mark_eV": -4.6, "upper_mark_eV": -0.9}, "Zn 3d": {"electrons_per_atom": 10.0, "centre_eV": -7.1, "lower_mark_eV": -7.2, "upper_mark_eV": -6.4}, "Bi 6s": {"electrons_per_atom": 1.7, "centre_eV": -11.51, "lower_mark_eV": -12.4, "upper_mark_eV": -3.5}, "Bi 6p": {"electrons_per_atom": 3.1, "centre_eV": -4.33, "lower_mark_eV": -5.9, "upper_mark_eV": -1.0}}, "states_at_the_fermi_level_per_eV_per_atom": 0.34, "mean_states_per_eV_per_atom_in_ranges_from_the_fermi_level": {"−1.5 to 0 eV": 1.14, "−0.3 to 0 eV": 0.37, "0 to 0.3 eV": 0.36, "0 to 1.5 eV": 0.33}, "shares_at_the_fermi_level_percent": {"Pd 4d": 60, "Bi 6p": 11, "Bi 6s": 3, "the rest": 26}, "states_at_the_fermi_level_per_eV_per_atom_of_its_element": {"Pd 4d": 0.28, "Zn 3d": 0.006, "Bi 6s": 0.1, "Bi 6p": 0.42}}, "ground_state": {"method": "r²SCAN", "program": "our DFT code", "energy_above_hull_meV_per_atom": 25, "magnetic_order": "none"}, "notes_on_the_results": {"notes": ["Within 1.5 eV of the Fermi level the density of states, per eV and atom and averaged over about 0.1 eV, is highest (1.97) at the lower end of that range. Within 1.5 eV of the Fermi level it is lowest (0.25) at +1.30 eV."]}, "run_times": {"this_property": ["Our DFT code, r²SCAN single point with density of states (11 atoms, 486 k-points, 3,179-point k-mesh for the density of states): 68 s on 16 vCPUs (AMD EPYC)."]}}